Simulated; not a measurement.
{"formula": "Ca2Ni3IrGa4", "space_group": "P-4m2", "property": "plasma frequency and Fermi velocity", "method": {"name": "r²SCAN", "program": "The DFT code and BoltzTraP2 26.3.1", "known_error": "In our tests on 28 metals, its plasma frequencies missed the measured ones by 13% in the median and were mostly too high, most of all in the magnets Fe and FeSn, at 1.7 and 2.6 times the measured."}, "notes": ["BoltzTraP2 interpolated the bands from 312 irreducible k-points. The sums over the Fermi surface are at 300 K, without spin–orbit coupling. The plasma frequency is Drude's, unscreened. All electrons are taken to have one mean free path λ, which isn't calculated. Correlations that make electrons heavier are left out."], "values": {"plasma_frequency_eV": 4.19, "rms_fermi_velocity_1e5_m_per_s": 4.98, "resistivity_times_mean_free_path_1e-16_ohm_m2": 14.8, "lowest_plasma_frequency_eV": 3.53, "highest_plasma_frequency_eV": 4.48, "resistivity_times_mean_free_path_along_best_axis_1e-16_ohm_m2": 12.8, "resistivity_times_mean_free_path_along_worst_axis_1e-16_ohm_m2": 21.7}, "structure": {"cell": {"a": 4.127, "c": 9.839}, "sites": [["Ca", "2g", 0, 0.5, 0.2472], ["Ni", "1a", 0, 0, 0], ["Ni", "2g", 0, 0.5, 0.6251], ["Ir", "1b", 0.5, 0.5, 0], ["Ga", "1c", 0.5, 0.5, 0.5], ["Ga", "1d", 0, 0, 0.5], ["Ga", "2g", 0, 0.5, 0.8666]], "relaxed_in": "r²SCAN", "starting_structure": "a calculated one from the Alexandria database"}, "ground_state": {"method": "r²SCAN", "program": "dft", "energy_above_hull_meV_per_atom": 42, "magnetic_order": "none"}, "notes_on_the_results": {"notes": ["The plasma frequency is 4.48 eV in the ab plane and 3.53 along c, with a root mean square of 4.19. On their own k-mesh, these sums have 0.45 states per eV and atom at the Fermi level.", "The resistivity times λ is 12.8 × 10⁻¹⁶ Ω m² in the ab plane and 21.7 along c, with a harmonic mean of 14.8."]}, "run_times": {"this_property": ["r²SCAN single point with band energies (10 atoms, 256 k-points, bands at 56 k-points): 30 s on 4 vCPUs (AMD EPYC).", "r²SCAN single point with band energies, 4 runs (10 atoms, 256 k-points): from 13 s (bands at 126 k-points) to 31 s (bands at 320 k-points) on 16 vCPUs, summing to 98 s.", "BoltzTraP2, band interpolation and Boltzmann transport, 3 runs (10 atoms, 10 bands): from 4 s (56 irreducible k-points) to 9 s (312 irreducible k-points) on 4 vCPUs (AMD EPYC), summing to 18 s.", "Together these used 29 vCPU-minutes."]}}